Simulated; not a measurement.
{"material": "amorphous As₄₉Sb₁₆S₂₂Se₁₃", "family": "infrared chalcogenide glasses", "design": {"base": "As", "second": "Se", "second_percent": 13, "third": "S", "third_percent": 22, "fourth": "Sb", "fourth_percent": 16}, "nominal_atomic_percent": {"As": 49.0, "S": 22.0, "Sb": 16.0, "Se": 13.0}, "method": "One cell of this glass, which learned potentials quenched from the melt and DFT then relaxed. One cell's values scatter about the glass's. The melts were cooled under a load, which was chosen to bring six trial glasses near their measured densities. So fast a quench leaves more disorder than a real glass has, and the composition may really crystallise or unmix. VASP then calculated the cells in r²SCAN+rVV10 at one k-point, without spin. A cell counts as relaxed if no force is over 0.15 eV/Å. A learned potential proposes how the ions follow a strain or a field, and directions in which it slides are pinned. That can leave one cell's modulus a fifth too high. The moduli are Voigt's averages, an upper bound. Neighbours are counted within 0.4 Å of the sum of their covalent radii but not across four-membered rings, and their means are over the atoms. The mean bond length averages each kind of bond's median. The formation energy is from the elements' crystals and molecules, whose runs had their own cutoff and k-meshes, with no correction. The electrons' responses are plain r²SCAN's. The spectrum is of independent electrons on a finer mesh, with the empty bands raised by HSE06's shift. Tauc's line is fitted where α is 100,000 to 400,000 per cm. The index is at 1550 nm, from that spectrum alone. The index leaves out the defects' absorption, below the Tauc gap or under 0.25 eV in r²SCAN. A nearly gapless cell's index can be a fifth from the others'.", "check_against_measurements": {"summary": "Against measurements on chalcogenide films and glasses, this method's mean error, and its root-mean-square error in a change, were: density 3% low and 4% (32 cases, and 1 with no value); Young's modulus 14% low and 20% (32 cases); index 7% high and 11% (18 cases); dielectric constant κ 4% high and 24% (8 cases, and 2 with no value); Tauc gap 22% low and 29% (27 cases). Over amorphous materials of all sorts, they were 1% high and 2% for 50 bond lengths, and 1% high and 13% for 53 coordination numbers. Between like materials the Tauc gap did no better than predicting no change. There were too few cases to judge dielectric constant κ. No formation energy or thermal conductivity was compared.", "properties": {"density": {"bar": "met", "least_change_taken_as_resolved": "10%"}, "Young's modulus": {"bar": "missed, with an error in a change of 20%, against a bar of 13% and 44% for predicting no change", "least_change_taken_as_resolved": "22%"}, "refractive index": {"bar": "missed, with an error in a change of 11%, against a bar of 3.5% and 22% for predicting no change", "least_change_taken_as_resolved": "13%"}, "mean bond length": {"bar": "missed, with an error in a change of 2.7% among films, against a bar of 2% and 22% for predicting no change", "least_change_taken_as_resolved": "4%"}, "mean coordination number": {"bar": "missed, with an error in a change of 13% (15% among films), against a bar of 10% and 69% for predicting no change", "least_change_taken_as_resolved": "17%"}}, "failed": {"Tauc gap, between like materials": "an error in a change of 29%, against a bar of 9% and 24% for predicting no change"}}, "atoms_in_the_cell": {"As": 50, "S": 22, "Sb": 16, "Se": 13}, "density_g_per_cm3": 4.495, "youngs_modulus_gpa": 20.712, "mean_coordination": 2.733, "mean_bond_length_angstrom": 2.5, "formation_energy_ev_per_atom": -0.004, "static_dielectric_constant": 17.733, "refractive_index": 3.377, "tauc_gap_ev": 1.142, "bulk_modulus_gpa": 16.302, "shear_modulus_gpa": 8.039, "electronic_dielectric_constant": 10.575, "hse06_gap_between_levels_at_gamma_ev": 0.878, "failures": [], "structure_from_the_learned_potential": {"cubic_cell_side_angstrom": 14.038, "positions_angstrom": {"As": [[1.999, 10.067, 9.627], [5.645, 13.251, 1.188], [3.465, 11.359, 8.055], [7.25, 10.887, 3.339], [11.296, 8.85, 11.98], [13.395, 5.871, 12.912], [0.243, 13.599, 7.272], [6.441, 9.986, 8.94], [2.98, 1.955, 13.915], [5.069, 8.456, 5.583], [13.213, 11.683, 8.394], [10.874, 12.265, 4.111], [10.094, 12.305, 11.311], [2.773, 7.596, 0.434], [5.914, 8.768, 3.272], [10.956, 10.966, 0.873], [13.168, 1.753, 4.656], [12.541, 13.83, 3.162], [7.54, 6.902, 12.557], [11.145, 5.441, 11.836], [5.267, 4.795, 0.061], [5.884, 2.589, 4.711], [13.535, 0.366, 13.517], [6.297, 2.885, 1.296], [8.511, 9.006, 10.022], [7.168, 11.312, 0.889], [4.322, 0.686, 6.135], [7.392, 8.044, 6.396], [4.428, 5.99, 5.353], [2.211, 13.417, 8.756], [6.66, 6.696, 0.854], [1.391, 0.426, 1.03], [9.216, 12.743, 1.043], [0.425, 9.63, 7.708], [0.735, 12.113, 10.303], [12.92, 10.901, 4.72], [7.365, 4.042, 3.212], [2.499, 6.64, 6.896], [7.943, 7.542, 4.019], [5.134, 8.584, 0.346], [9.382, 8.999, 0.884], [8.124, 10.853, 11.626], [10.986, 7.096, 1.207], [7.525, 10.492, 6.75], [0.261, 12.162, 3.062], [12.751, 8.035, 13.834], [11.106, 1.972, 10.088], [9.31, 9.47, 3.331], [11.849, 11.183, 12.62], [13.172, 6.39, 5.893]], "S": [[12.8, 8.649, 10.316], [1.328, 1.508, 4.54], [0.034, 4.351, 6.126], [5.421, 13.082, 5.121], [3.068, 4.924, 10.599], [10.988, 9.044, 6.798], [1.996, 9.228, 1.765], [2.398, 2.555, 7.885], [9.17, 2.709, 3.306], [10.959, 3.159, 12.086], [1.878, 3.924, 0.357], [2.248, 1.632, 11.8], [10.879, 3.564, 8.531], [0.14, 6.124, 2.354], [5.472, 4.315, 8.159], [3.813, 7.702, 8.348], [10.037, 5.552, 13.83], [8.368, 6.019, 9.501], [5.525, 0.785, 7.994], [3.546, 6.126, 3.268], [8.108, 4.154, 6.333], [13.338, 1.641, 9.931]], "Sb": [[2.478, 12.235, 0.004], [8.645, 0.444, 6.832], [10.062, 2.81, 5.757], [11.258, 6.789, 7.795], [4.259, 2.57, 9.468], [0.698, 7.077, 10.898], [11.672, 1.344, 1.112], [14.027, 2.596, 12.117], [8.168, 3.783, 8.793], [1.088, 7.932, 3.665], [1.679, 4.237, 2.839], [9.764, 10.608, 8.235], [1.345, 4.703, 8.382], [7.4, 0.352, 4.243], [5.092, 6.103, 9.863], [1.779, 13.131, 5.123]], "Se": [[3.898, 11.924, 2.182], [5.571, 8.255, 11.992], [6.826, 12.111, 10.022], [2.16, 8.677, 12.386], [4.459, 2.251, 2.764], [12.635, 8.899, 3.476], [10.885, 5.817, 5.38], [6.774, 4.605, 12.197], [12.827, 3.171, 2.684], [2.181, 10.403, 6.218], [4.681, 13.218, 13.003], [9.305, 13.868, 12.948], [10.886, 13.161, 6.32]]}}, "structure_relaxed_by_dft": {"cubic_cell_side_angstrom": 13.999, "positions_angstrom": {"As": [[2.076, 9.956, 9.643], [5.634, 13.265, 1.259], [3.542, 11.328, 8.115], [7.124, 10.733, 3.328], [11.328, 8.834, 11.954], [13.287, 5.776, 12.888], [0.366, 13.629, 7.434], [6.404, 9.886, 8.943], [2.926, 1.951, 13.861], [5.083, 8.286, 5.556], [13.25, 11.643, 8.4], [10.874, 12.207, 4.288], [10.172, 12.305, 11.271], [2.798, 7.532, 0.481], [5.949, 8.512, 3.214], [10.934, 10.924, 0.895], [13.163, 1.798, 4.742], [12.486, 13.795, 3.271], [7.516, 6.856, 12.422], [11.045, 5.442, 11.761], [5.199, 4.857, 0.07], [5.962, 2.597, 4.634], [13.4, 0.35, 13.578], [6.251, 2.929, 1.226], [8.538, 8.973, 9.986], [7.114, 11.298, 0.893], [4.435, 0.73, 5.957], [7.41, 7.919, 6.402], [4.352, 5.847, 5.306], [2.264, 13.324, 8.983], [6.68, 6.716, 0.804], [1.375, 0.363, 1.035], [9.205, 12.693, 1.067], [0.521, 9.607, 7.695], [0.743, 11.949, 10.4], [12.957, 10.853, 4.803], [7.288, 4.153, 3.161], [2.438, 6.555, 6.83], [8.05, 7.426, 4.011], [5.145, 8.589, 0.329], [9.365, 8.972, 0.929], [8.195, 10.828, 11.605], [10.948, 7.044, 1.209], [7.42, 10.386, 6.699], [0.307, 12.192, 3.159], [12.766, 7.975, 13.823], [11.031, 1.991, 9.932], [9.281, 9.459, 3.371], [11.896, 11.151, 12.619], [13.102, 6.464, 5.871]], "S": [[12.827, 8.594, 10.262], [1.355, 1.546, 4.534], [0.01, 4.4, 5.962], [5.577, 13.119, 4.922], [2.956, 4.767, 10.476], [11.091, 9.192, 6.835], [1.91, 9.21, 1.699], [2.383, 2.506, 7.729], [9.17, 2.981, 3.227], [10.825, 3.142, 11.936], [1.786, 3.907, 0.294], [2.154, 1.568, 11.769], [10.834, 3.652, 8.431], [0.109, 6.123, 2.367], [5.422, 4.249, 8.152], [3.748, 7.617, 8.285], [9.966, 5.534, 13.779], [8.194, 5.963, 9.551], [5.4, 0.662, 7.917], [3.48, 6.171, 3.216], [8.042, 4.169, 6.311], [13.257, 1.554, 9.908]], "Sb": [[2.528, 12.155, 13.963], [8.688, 0.55, 6.795], [10.098, 2.93, 5.806], [11.069, 6.861, 7.68], [4.121, 2.509, 9.438], [0.643, 6.94, 10.871], [11.586, 1.343, 1.246], [13.889, 2.542, 12.105], [7.991, 3.747, 8.769], [1.089, 7.941, 3.672], [1.706, 4.266, 2.793], [9.658, 10.643, 8.195], [1.229, 4.606, 8.287], [7.592, 0.459, 4.147], [5.008, 6.061, 9.866], [1.825, 13.176, 5.209]], "Se": [[3.87, 11.887, 2.192], [5.611, 8.334, 11.913], [6.816, 12.049, 10.004], [2.16, 8.484, 12.346], [4.434, 2.274, 2.728], [12.626, 8.977, 3.397], [10.819, 5.999, 5.219], [6.635, 4.578, 12.098], [12.769, 3.185, 2.746], [2.268, 10.448, 6.207], [4.72, 13.217, 12.997], [9.381, 13.832, 12.932], [10.95, 13.199, 6.462]]}}, "run_times": ["melt and quench on a learned NEP in LAMMPS, and an anneal on PET-MAD-S 1.6, 6 runs (99 to 101 atoms): 826 to 1,310 s each on 4 vCPUs (AMD EPYC, Intel Xeon).", "r²SCAN+rVV10 relaxation in VASP, 6 runs (99 to 101 atoms): 473 to 944 s each on 16 vCPUs (AMD EPYC, Intel Xeon).", "r²SCAN response to a field in VASP, with no result: 4,460 s on 16 vCPUs (AMD EPYC).", "r²SCAN+rVV10 elastic constants in VASP, 6 runs (99 to 101 atoms): 581 to 1,004 s each on 16 vCPUs (AMD EPYC, Intel Xeon).", "HSE06 levels in VASP, 4 runs (99 to 101 atoms): 143 to 233 s each on 16 vCPUs (AMD EPYC, Intel Xeon).", "r²SCAN optical spectrum in VASP, 4 runs (99 to 101 atoms): 532 to 679 s each on 16 vCPUs (AMD EPYC, Intel Xeon).", "r²SCAN response to a field in VASP, 3 runs (99 to 101 atoms): 2,484 to 4,736 s each on 16 vCPUs (AMD EPYC).", "r²SCAN+rVV10 force constants in VASP, 2 runs (101 atoms): 449 to 452 s each on 16 vCPUs (Intel Xeon)."]}